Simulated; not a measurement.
{"formula": "Sr2GdCu2IrO8", "space_group": "P4/mmm", "property": "relaxed structure and formation energy", "method": {"name": "r²SCAN", "program": "Our DFT code, and our DFT code for spin–orbit coupling, in r²SCAN's locally collinear form", "known_error": "On oxides and halides in our tests, it missed measured formation enthalpies by 0.07 eV per atom and volumes by 1% on average. Its competing phases and elements may have used any of our builds. Put on one zero, their energies agreed within 0.13 meV per atom in nine of ten, but about one magnetic run in fifty ended in another state."}, "notes": ["A learned potential took the relaxation's first steps, and DFT finished it. No distortion of lower symmetry was looked for, except any that an order of spins or orbitals brings, so the crystal may be unstable against one.", "The values with spin–orbit coupling rest on a further run, with no atom moved and the spins started along c. All the others leave it out. In our tests on six compounds, our DFT code and VASP differed by 0.01 eV per atom on average in the coupling's effect on the formation energy.", "The hull is built from a list of measured and predicted phases of these elements, in the same method. Most of those were relaxed by a learned potential and then loosely by DFT, which in a few left the potential's cell as it was.", "In our tests the cohesive energies of 22 transition metals missed by 0.4 eV per atom on average, and a compound carries its elements' errors in proportion.", "The states at the Fermi level are averaged over about 0.1 eV.", "A label such as O1 counts that element's sites, in the structure's order.", "r²SCAN binds monovalent Cu in oxides too weakly against divalent Cu and the metal, by about 0.1 eV for each Cu atom in our test against measurement. So it makes Cu₂O unstable against CuO and Cu, though the real one is stable.", "Without a U, r²SCAN can turn an insulating oxide or halide with moments into a metal.", "r²SCAN can give a metal moments that are too large, or that the real one lacks, and can choose the wrong order."], "values": {"formation_energy_eV_per_atom": -1.999, "energy_above_hull_meV_per_atom": 48, "cohesive_energy_eV_per_atom": 5.23, "band_gap_eV": 0.0, "states_at_fermi_level_per_eV_per_atom": 0.33, "unenhanced_sommerfeld_coefficient_mJ_per_K2_per_mol_of_atoms": 0.78, "density_g_per_cm3": 7.56, "volume_Å3_per_atom": 12.23, "magnetic_order": "antiferromagnetic", "kind_of_order_is_decided_in_this_method": null, "net_moment_μB_per_formula_unit": 0.0, "formation_energy_with_spin_orbit_eV_per_atom": -2.012, "band_gap_with_spin_orbit_eV": 0.0, "states_at_fermi_level_with_spin_orbit_per_eV_per_atom": 0.36, "dimensions_of_bonding": 3, "is_polar": false, "nearest_neighbours_Å": {"Cu–O": 1.92, "Ir–O": 1.92, "Gd–O": 2.42, "Sr–O": 2.72}, "neighbours": {"Sr": "12 O (4 at 2.72, 4 at 2.82 and 4 at 2.98 Å) [SrO₁₂ cuboctahedron]", "Gd": "8 O at 2.42 Å [GdO₈ cube]", "Cu": "5 O (4 at 1.92 and 1 at 2.20 Å) [CuO₅ square pyramid]", "Ir": "6 O (4 at 1.92 and 2 at 1.99 Å) [IrO₆ octahedron]", "O1": "2 Ir at 1.92 Å (180° apart) and 4 Sr at 2.98 Å", "O2": "1 Ir at 1.99 Å, 1 Cu at 2.20 Å (Ir–O–Cu 180°) and 4 Sr at 2.72 Å", "O3": "2 Cu at 1.92 Å (171° apart), 2 Gd at 2.42 Å and 2 Sr at 2.82 Å"}, "shortest_distances_of_other_pairs_Å": {"Gd–Cu": 3.17, "Cu–Cu": 3.28, "Sr–Cu": 3.31, "Sr–Ir": 3.54, "Sr–Gd": 3.55, "Sr–Sr": 3.83, "Gd–Gd": 3.83, "Ir–Ir": 3.83}, "lowest_mixture_of_other_formulas": [{"formula": "Sr2GdIrO6", "space_group": "P2_1/c", "share_of_atoms": 0.714, "formation_energy_eV_per_atom": -2.558, "structure_is_by_analogy": true}, {"formula": "CuO", "space_group": "C2/c", "share_of_atoms": 0.286, "formation_energy_eV_per_atom": -0.771, "structure_is_from": "the Materials Project"}], "energy_above_that_mixture_meV_per_atom": 48}, "structure": {"cell": {"a": 3.831, "c": 11.662}, "sites": [["Sr", "2g", 0, 0, 0.3043], ["Gd", "1a", 0, 0, 0], ["Cu", "2h", 0.5, 0.5, 0.1406], ["Ir", "1d", 0.5, 0.5, 0.5], ["O", "2e", 0, 0.5, 0.5], ["O", "2h", 0.5, 0.5, 0.3292], ["O", "4i", 0, 0.5, 0.1273]], "relaxed_in": "r²SCAN", "before_relaxation": {"source": "a calculated one from the Materials Project", "space_group": "Amm2", "cell": {"a": 11.865, "b": 5.489, "c": 5.476}, "sites": [["Sr", "4c", 0.3053, 0, 0], ["Gd", "2a", 0, 0, 0.006], ["Cu", "4c", 0.141, 0, 0.5055], ["Ir", "2b", 0.5, 0, 0.5172], ["O", "4c", 0.3289, 0, 0.5107], ["O", "4e", 0.5, 0.2341, 0.7873], ["O", "8f", 0.1257, 0.2497, 0.2554]]}}, "notes_on_the_results": {"notes": ["With spin–orbit coupling, Ir's spin density can point many ways within each atom, and r²SCAN has no unique form for that. The run with it takes the locally collinear form, which follows the spin's direction at each point. The gap and Ir's spin can depend strongly on that choice, and on the code. The projected form, which is our DFT code's default and takes only the spin along one axis, tends to give narrower gaps, and the multicollinear form wider ones. None is known to be the most accurate. We haven't tested this form's energies or densities of states against another code.", "The crystal's relaxation began in space group Amm2 with 14 atoms in the primitive cell, and ended within 0.03 Å of the higher symmetry of space group P4/mmm.", "Through its 12 O, Sr shares faces with 5 Sr, 1 Gd, 4 Cu and 4 Ir, and corners with 8 Sr and 4 Gd. Through its 8 O, Gd shares faces with 2 Sr, edges with 4 Gd and 8 Cu, and corners with 8 Sr. Through its 5 O, Cu shares faces with 4 Sr, edges with 4 Gd, and corners with 4 Cu (Cu–O–Cu 171°) and 1 Ir. Through its 6 O, Ir shares faces with 8 Sr, and corners with 2 Cu and 4 Ir (Ir–O–Ir 180°).", "The formation energy is relative to fcc Sr (ferromagnetic in r²SCAN, unlike the real metal; the moments lower that metal by about 8 meV per Sr atom), ferromagnetic hcp Gd, fcc Cu, fcc Ir and O₂ molecules.", "No other structure of this formula was found to lie lower."]}, "run_times": {"relaxation_and_ground_state": ["Our DFT code, r²SCAN single point, 6 runs (14 atoms, spin-polarised): from 13 s (50 k-points) to 23 s (128 k-points, light settings) on 4 vCPUs (AMD EPYC), summing to 2.0 min.", "Our DFT code, r²SCAN single point, 10 runs (spin-polarised, light settings): from 9 s (28 atoms, 60 k-points) to 26 s (28 atoms, 64 k-points) on 16 vCPUs, summing to 2.4 min.", "Our DFT code, r²SCAN relaxation, 4 runs (spin-polarised): from 19 s (28 atoms, 243 k-points, 2 steps) to 64 s (28 atoms, 147 k-points, 8 steps) on 16 vCPUs (AMD EPYC), summing to 2.4 min.", "Our DFT code, r²SCAN single point with band energies (28 atoms, 243 k-points, bands at 65 k-points, spin-polarised): 47 s on 16 vCPUs (AMD EPYC).", "Our DFT code, r²SCAN single point (28 atoms, 64 k-points, with the density of states on a finer mesh, spin-polarised): 96 s on 16 vCPUs (Intel Xeon).", "Our DFT code, r²SCAN+SOC single point (28 atoms, 64 k-points, with the density of states on a finer mesh): 6.6 min on 16 vCPUs (Intel Xeon).", "Together these used 3.8 vCPU-hours."]}}